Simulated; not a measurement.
{"film": "amorphous In–Ga–Zn oxide (In:Ga:Zn = 4:2:3)", "defect": "two H in an oxygen vacancy", "method": "Plane-wave PAW DFT in VASP 6.6.1, with the potentials In_d, Ga_d_GW, Zn, O and H, at 450 eV, in a periodic amorphous cell of about 72 metal atoms, made self-consistent at the one k-point (¼, ¼, ¼). Each run begins with a rough one in PBEsol, which in a charged cell gives a BRMIX warning, as it starts from neutral atoms. Every run is a single point at a structure that r²SCAN relaxed in our DFT code, in a cell that a learned potential had quenched. A defect's structure is a minimum from a search about one site. It needn't be the lowest there, nor its charge the stable one. The cell has one defect for about 100 O, and a uniform background cancels any charge. Its O are matched to the perfect film's by the least movement, which also names any vacant site, and a distance from the defect is from the nearest of that site and its H. r²SCAN and LAK are meta-GGAs, and HSE06 is a screened hybrid. A quadrupole coupling, as NMR sees it, is C_Q = eQV_zz/h, where V_zz is the largest principal value in size of the electric field gradient at the nucleus, with the atoms at rest and no spin. η is that tensor's asymmetry, from 0 to 1, and near 1 the sign of C_Q means little. Q is 2.85783 for ²H, −25.58 for ¹⁷O, 772 for ¹¹⁵In, 107 for ⁷¹Ga and 122 for ⁶⁷Zn, in mb (Pyykkö, Mol. Phys. 116, 1328, 2018), the last good to 8%. The cores are frozen, so their polarisation is left out. The atoms described are any H, any hydroxyl's O, the nearest metal to any H on metal and, where electrons are trapped, the nearby metal or pair of metals whose spheres gain most s electrons in r²SCAN. Beside an H, those must also match the metals that hold the electrons in our DFT code. If that leaves no O or no metal, the most changed one is added, which is that within 4 Å whose 1s level the defect moves most, up or down. In, Ga and Zn count as bonded to O within 2.65, 2.35 and 2.5 Å, and to H within 2.45, 2.2 and 2.25, and H to O within 1.3.", "film's_making": "The film is modelled by 6 cubic, periodic and stoichiometric cells of 168 atoms, with no surface and no hydrogen of their own. A learned potential cooled each from a melt, at 10 K/ps from 1,900 to 700 K, at no pressure. 2 more of this film's cells were dropped for beginning to crystallise. r²SCAN relaxed the cells to zero pressure, though a cube keeps a shear stress of about 1 GPa, and aged them: it put a vacancy (neutral, and +2) or a proton at each O, or a hydride beside each metal atom, relaxed, undid that and relaxed again, and kept any form that was over 0.04 eV lower with no O–O or metal–metal bond. A wider search can still find lower ones. A sputtered or ALD film isn't made so, and its structure may differ.", "known_errors": "Against PySCF's r²SCAN with all electrons in 11 small molecules, the gradients at In, Ga and Zn were on average 10 to 12% too small with the usual potentials, and 2 to 4% with semicore ones, which free the next s and p shells. With either they were about 4% too small at O, and 3% too large at H. In four cells of amorphous InGaZnO₄, semicore potentials raised In's by 10%, Ga's by 9% and Zn's by 4%. No value here is corrected for that. In five defects' cells with the usual potentials, a cutoff of 600 eV or four k-points moved an element's in r²SCAN by under 1% on average. No larger cell was tried, and no second code has repeated a film.", "lab_check": "Against seven measured couplings of Zn, Ga and O in crystalline oxides and hydroxides, r²SCAN's median miss was 20%, which misses our bar of 15%, LAK's 20% and HSE06's 18%. r²SCAN's were 20 to 26% too small at three Ga, 43% at the one Zn, and up to 17% too large at three O. With semicore potentials, which we tried afterwards, its median miss was 18%. We found none at In or H, or in a film.", "series": "Quadrupole couplings: pairs of H in oxygen vacancies in amorphous In–Ga–Zn oxide (In:Ga:Zn = 4:2:3)", "cell": {"name": "cell 5, site 72", "atoms_with_no_defect": "In32 Ga16 Zn24 O96", "side_Å": 12.91, "film's_density_g/cm³": 6.04}, "charge": "+2", "hydrogen_is": "one H on metal and a hydroxyl", "metals_about_the_vacant_site_in_the_perfect_film": "In3", "atoms_within_4_Å_of_the_defect_or_described_below,_by_their_numbers_in_this_cell,_xyz_in_Å": "the vacant site: -0.44 0.97 0.06; H 167: 0.00 0.00 0.00; H 168: 2.91 1.70 2.28; O 120: 2.17 1.92 1.68; In 12: 1.58 0.77 -0.37; O 74: 4.24 1.97 3.88; In 1: -0.76 -1.67 1.31; O 83: 0.97 2.85 -0.60; O 111: -2.16 -1.16 -0.17; In 11: -1.12 3.32 -0.25; In 18: 0.57 2.66 2.94; O 110: 5.05 2.67 1.12; In 26: 3.23 3.31 0.16; O 138: -2.53 2.15 -1.22; O 124: 0.82 -1.02 2.44; Zn 67: -1.11 -1.90 -1.70; Zn 62: -2.78 0.29 -1.35; Ga 33: 5.45 2.95 2.85; O 122: 2.75 -0.87 0.20; O 100: -1.04 1.33 2.92; In 21: 2.87 -1.35 2.24; O 85: 1.15 1.35 4.76; O 116: 1.33 1.02 -2.56; In 0: 2.76 2.68 5.26; Ga 40: 5.08 0.30 4.09; O 147: 1.69 4.12 3.97; O 155: 3.64 -0.85 4.20; O 130: -1.57 -0.40 -2.86; O 128: 3.63 1.53 -0.99; O 115: -0.48 3.96 1.67; O 136: 6.07 0.45 2.56; O 142: 0.55 -3.42 0.54; Ga 36: -0.09 0.37 -3.56; O 75: 0.56 -2.69 -2.31; O 90: 2.50 5.06 0.96; O 145: 4.82 4.71 3.05; In 4: 0.87 3.14 -2.73; In 29: 5.75 1.32 -0.31; O 127: -0.92 4.23 -2.19", "nuclei": [{"nucleus": "²H of atom 167", "is": "an H on metal", "neighbours_(and_how_many_O_each_metal_has)": "In at 1.80 Å (5 O), In at 2.25 Å (5 O); nearest O at 2.46 and 2.77 Å", "C_Q_MHz": {"r²SCAN": 0.055, "LAK": 0.057, "HSE06": 0.055}, "η": {"r²SCAN": 0.12, "LAK": 0.12, "HSE06": 0.11}}, {"nucleus": "²H of atom 168", "is": "a hydroxyl's H", "neighbours_(and_how_many_O_each_metal_has)": "nearest O at 0.977 and 2.10 Å; its O has In at 2.17 Å (5 O), In at 2.32 Å (6 O), In at 2.43 Å (5 O)", "C_Q_MHz": {"r²SCAN": 0.263, "LAK": 0.263, "HSE06": 0.264}, "η": {"r²SCAN": 0.03, "LAK": 0.03, "HSE06": 0.03}}, {"nucleus": "¹⁷O of atom 120", "is": "a hydroxyl's O", "neighbours_(and_how_many_O_each_metal_has)": "In at 2.17 Å (5 O), In at 2.32 Å (6 O), In at 2.43 Å (5 O); H at 0.977 Å", "from_the_defect_Å": 0.98, "in_the_perfect_film": "In at 2.06 Å (5 O), In at 2.17 Å (6 O), In at 2.25 Å (6 O)", "moved_from_there_Å": 0.24, "in_the_perfect_film_in_r²SCAN": {"C_Q_MHz": -3.19, "η": 0.85}, "C_Q_MHz": {"r²SCAN": -5.78, "LAK": -6.07, "HSE06": -5.79}, "η": {"r²SCAN": 0.64, "LAK": 0.55, "HSE06": 0.69}}, {"nucleus": "¹¹⁵In of atom 12", "is": "the nearest metal to an H on metal", "neighbours": "O at 2.09, 2.18, 2.22, 2.27 and 2.43 Å; H at 1.80 Å; nearest metal In at 3.08 Å", "from_the_defect_Å": 1.8, "in_the_perfect_film": "O at 2.10, 2.10, 2.17, 2.21, 2.21 and 2.32 Å; nearest metal In at 2.93 Å", "moved_from_there_Å": 0.17, "in_the_perfect_film_in_r²SCAN": {"C_Q_MHz": -143, "η": 0.27}, "C_Q_MHz": {"r²SCAN": 346, "LAK": 343, "HSE06": 361}, "η": {"r²SCAN": 0.19, "LAK": 0.2, "HSE06": 0.19}}], "other_atoms_within_4_Å": {"columns": "the atom (and its neighbours), its distance from the defect in Å, C_Q in MHz in the perfect film in r²SCAN, the same here in r²SCAN, LAK and HSE06, and η here in r²SCAN", "rows": ["O 74 (InGa2) 2.10 5.34 4.07 3.80 4.27 0.20", "In 1 (5 O and 1 H, was 5 O) 2.25 306 -336 -335 -358 0.33", "O 83 (In4) 2.44 -2.54 2.81 2.69 2.90 0.83", "O 111 (InZn3) 2.46 -2.02 3.49 3.28 3.63 0.89", "In 11 (5 O, was 6 O) 2.47 -168 272 267 288 0.57", "In 18 (5 O) 2.62 -105 238 237 249 0.85", "O 110 (In2Ga) 2.62 5.49 5.67 5.23 5.92 0.69", "In 26 (6 O) 2.69 171 216 214 228 0.77", "O 138 (In2Zn, was In2Zn2) 2.73 1.93 4.08 3.75 4.31 0.72", "O 124 (In3) 2.77 4.95 5.66 5.25 5.91 0.73", "Zn 67 (4 O) 2.77 28.9 29.7 30.2 30.1 0.30", "Zn 62 (4 O) 2.82 -18.5 -19.4 -19.7 -20.2 0.74", "Ga 33 (4 O) 2.88 -23.4 -20.4 -20.5 -21.3 0.96", "O 122 (In2Ga) 2.89 4.75 5.12 4.71 5.39 0.36", "O 100 (In3, was In4) 2.94 2.54 -2.57 -2.43 -2.64 0.97", "In 21 (5 O) 3.05 333 315 313 333 0.41", "O 85 (In4) 3.06 2.66 2.12 1.96 2.24 0.41", "O 116 (In2GaZn) 3.07 2.49 2.70 2.57 2.78 0.51", "In 0 (6 O) 3.13 -114 -113 -112 -119 0.33", "Ga 40 (4 O) 3.15 -13.4 -13.8 -13.9 -14.6 0.47", "O 147 (In3Zn) 3.19 -1.05 -1.16 -1.03 -1.32 0.46", "O 155 (In2Ga) 3.27 5.74 5.28 4.93 5.51 0.09", "O 130 (GaZn3) 3.29 -3.89 -3.75 -3.55 -3.92 0.60", "O 128 (In3Zn) 3.35 3.11 3.11 2.92 3.29 0.48", "O 115 (In2Ga) 3.39 3.78 3.65 3.40 3.85 0.15", "O 136 (GaZn2) 3.41 -4.31 4.35 4.09 4.51 0.88", "O 142 (InGaZn2, was GaZn2) 3.51 3.90 -2.94 -2.85 -3.02 0.75", "Ga 36 (4 O) 3.58 -15.8 15.8 15.9 16.5 0.85", "O 75 (In2Zn2) 3.59 1.88 2.13 1.92 2.22 0.63", "O 90 (In3Zn) 3.64 -1.45 1.85 1.71 1.93 0.52", "O 145 (In3Ga) 3.65 0.87 1.30 1.25 1.34 0.69", "In 4 (5 O) 3.77 -224 -236 -233 -251 0.11", "In 29 (5 O) 3.86 194 164 162 172 0.23", "O 127 (In2GaZn) 4.00 -3.09 -2.73 -2.61 -2.82 0.37"]}, "run_times": ["r²SCAN ground state, with core levels and field gradients, in VASP, 2 runs (168 to 169 atoms): 657 to 858 s each on 16 vCPUs (AMD EPYC, Intel Xeon).", "LAK ground state, with core levels and field gradients, in VASP (169 atoms): 668 s on 16 vCPUs (Intel Xeon).", "HSE06 ground state, with core levels and field gradients, in VASP (169 atoms): 3,328 s on 16 vCPUs (Intel Xeon)."]}